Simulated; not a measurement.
{"formula": "Cs2AgBiCl6", "space_group": "Fm-3m", "property": "relaxed structure and ground state", "method": {"name": "optB86b-vdW", "program": "VASP 6.6.1", "in_general": "The crystal is relaxed with density functional theory in VASP, a plane-wave PAW code, using optB86b-vdW, a nonlocal van der Waals functional, with spin. DFT starts from a learned potential's guess (PET-MAD or PET-OMat) where that lies near the starting structure, and from the starting structure too where the guess goes far. A few collinear magnetic orders are tried wherever a moment survives, and the relaxation keeps the starting symmetry unless such an order lowers it. All this is at 0 K, for perfectly ordered crystals, without zero-point energy, spin–orbit coupling or a Hubbard U. VASP gives the energies, forces and stresses, and our own optimiser moves the atoms and the cell, with the stress corrected for the finite cutoff.", "caveats": ["Spin–orbit coupling, which is left out, may narrow this gap. In our tests on 266 insulators with bismuth, pooled over methods from PBE and r²SCAN to hybrids and G₀W₀, it took 0.45 eV off the gap in the median, and up to 1.7."]}, "structure": {"cell": {"a": 10.748}, "sites": [["Cs", "8c", 0.25, 0.25, 0.25], ["Ag", "4a", 0, 0, 0], ["Bi", "4b", 0.5, 0.5, 0.5], ["Cl", "24e", 0.2481, 0, 0]], "relaxed_in": "optB86b-vdW", "starting_structure": "a measured one from the Crystallography Open Database", "before_relaxation": {"space_group": "Fm-3m", "cell": {"a": 10.793}, "sites": [["Cs", "8c", 0.25, 0.25, 0.25], ["Ag", "4a", 0, 0, 0], ["Bi", "4b", 0.5, 0.5, 0.5], ["Cl", "24e", 0.2522, 0, 0]]}}, "values": {"volume_Å3_per_atom": 31.04, "density_g_per_cm3": 4.25, "formation_energy_eV_per_atom": -1.546, "band_gap_eV": 1.72, "least_direct_gap_eV": 2.73, "magnetic_order": "none"}, "measured": ["Measured at an unlisted temperature: a = 10.793 Å (Gao et al., RSC Advances, 2024; COD 7249637). The relaxed volume is 1.2% smaller. In the measured cell, the relaxed fractional coordinates put every atom within 0.05 Å of its measured place."], "notes_on_the_results": {"notes": ["Relaxed Cs₂AgBiCl₆: space group Fm-3m, 10 atoms in the primitive cell, 31.04 Å³ per atom, 4.25 g/cm³", "Neighbours: Cs has 12 Cl at 3.80 Å [CsCl₁₂ cuboctahedron]. Ag has 6 Cl at 2.67 Å [AgCl₆ octahedron]. Bi has 6 Cl at 2.71 Å [BiCl₆ octahedron]. Cl has 1 Ag at 2.67 Å, 1 Bi at 2.71 Å (Ag–Cl–Bi 180°) and 4 Cs at 3.80 Å.", "Formation energy: −1.546 eV per atom, from bcc Cs (space group Im-3m), fcc Ag (space group Fm-3m), rhombohedral Bi (space group R-3m) and Cl₂ molecules.", "Magnetism: no moments survive from a start with parallel spins.", "Band gap (optB86b-vdW): 1.72 eV, indirect, from X to L. The least direct gap is 2.73 eV, at a point near k = (0.76, 0.5, 0.24). Spin–orbit coupling, which is left out, may narrow this gap. In our tests on 266 insulators with bismuth, pooled over methods from PBE and r²SCAN to hybrids and G₀W₀, it took 0.45 eV off the gap in the median, and up to 1.7. Here k is in the reciprocal axes of the conventional cell."]}, "run_times": {"this_calculation": ["VASP, optB86b-vdW single point, 2 runs (10 atoms): 38 s (16 k-points, spin-polarised, light settings) and 75 s (4×4×4 k-mesh) on 16 vCPUs (AMD EPYC).", "The learned potential PET-OMat, finite-difference Hessian to precondition DFT's relaxation (10 atoms): 10 s on 4 vCPUs (AMD EPYC).", "VASP, optB86b-vdW relaxation (10 atoms, 16 k-points, 3 steps): 2.6 min on 16 vCPUs (AMD EPYC).", "VASP, optB86b-vdW single point with band energies (10 atoms, 3×3×3 k-mesh, bands at 64 k-points): 3.2 min on 16 vCPUs (AMD EPYC).", "Together these used 2.1 vCPU-hours."]}}